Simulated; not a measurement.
{"conductor": "W (bcc)", "space_group": "Im-3m (229)", "shape": "a free-standing (111) film", "atoms_in_the_bare_cut's_repeat": "W5", "nominal_thickness_nm_at_r²SCAN's_lattice": 0.46, "series": ["The (111) films of W (bcc)"], "about": "The ballistic conductance counts the channels that are open along the current, with the atoms at rest. It's the most that this perfect periodic structure could pass, with ideal contacts, and isn't a resistivity: a real line conducts far less once it's longer than a mean free path, and roughness can scatter its surface's states most.", "method": "Plane-wave PAW DFT in VASP, in r²SCAN, PBEsol, RPBE and PBEsol+SOC, at 450 eV, with the datasets W_sv, about 15 Å of vacuum and no dipole correction. The structure is r²SCAN's, and in PBEsol and RPBE it's scaled evenly to that method's own bulk volume, without being relaxed again. PBEsol+SOC adds spin–orbit coupling to PBEsol's converged potential, without further self-consistency. The self-consistent run, which gives the work function, has a Gaussian smearing of 0.06 eV, and k-points that span 60 Å or more. In its fixed potential we took the bands and their slopes at 538 k-points in r²SCAN, on a mesh that is 4 times as fine near the Fermi level. Our own script then continued each level linearly across its cell of that mesh, found the chemical potential at 300 K, and averaged the number of open channels over the electrons' energies. The bulk's values are calculated likewise, along the same direction. The nominal thickness is that of a layer that holds the conductor's atoms at the bulk's mean volume for an atom. The excess energy is at 0 K, over as much of the bulk crystal as its atoms make. 1 fΩ m² is 10⁻¹⁵ Ω m², and one quantum is 77.5 µS.", "structure_found_by": "It's a flat cut through the crystal. It keeps r²SCAN's bulk lattice along its plane, in the shortest repeat. PBEsol relaxed all its atoms, both as cut and from a shaken start with no symmetry. The shaken one ended no lower, to within 4 meV, so r²SCAN then relaxed the other. Longer repeats and other packings weren't searched, so it needn't be the lowest form, and a real film might reconstruct or break up. r²SCAN's relaxation has 0.1 eV of smearing, and k-points that span 40 Å or more. With those it also tried a start with parallel moments and one with mixed signs. No moment of 0.1 μB stayed that lowers the cell by 3 meV, so the final runs start with no spin.", "tests": "Our sums gave free electrons' exact conductance within 1% in one, two and three dimensions, but they can miscount at a node or a small gap, usually upwards, unless the mesh there is very fine. Several metals' bulk conductances are within about 1% of those that a second code, our DFT code, gave by another method, and CoSi's and CuAl2's within 3%. A finer mesh moved most tested bulks' by at most about 1%. In seven films, of Cu, Ru, Mo, NiAl, MoP, CoSi and NbAs, a cutoff of 600 eV, 5 Å more vacuum, denser k-points or a finer mesh for the bands moved r²SCAN's conductance by at most 1.1%, its excess energy by 0.4% and its work function by 0.03 eV (0.7%). ", "lab_check": "The conductance hasn't been checked against measurements. The work functions missed our check, on 24 clean faces of ten elements, in films of 1.5 nm or more, against Derry, Kern and Worth's recommended values (as arXiv:1902.07811 quotes them). On average r²SCAN's were 0.28 eV (5.9%) off, PBEsol's 0.20 eV (4.2%) and RPBE's 0.41 eV (8.7%), mostly too low, where our mark was 5%. Their changes between faces were 38 to 43% off, against a mark of 35%, though about 89% had the right sign.", "doubts": ["Some of these results are doubtful; see the notes after them."], "results": {"r²SCAN": {"ballistic_conductance_along": {"[10-1]": {"in_quanta_of_2e2_over_h_per_nm_of_width": 2.1, "per_area_of_the_cross_section_per_fOhm_m2": 0.356, "the_bulk's_per_fOhm_m2": 0.791, "over_the_bulk's": 0.45, "quanta_with_the_chemical_potential_shifted_by_eV": {"-0.2": 4.16, "-0.1": 3.38, "+0.1": 1.49, "+0.2": 2.27}, "conductivity_over_the_bulk's_if_all_states_had_one_lifetime": 0.159}, "[1-21]": {"in_quanta_of_2e2_over_h_per_nm_of_width": 2.15, "per_area_of_the_cross_section_per_fOhm_m2": 0.364, "the_bulk's_per_fOhm_m2": 0.827, "over_the_bulk's": 0.441, "quanta_with_the_chemical_potential_shifted_by_eV": {"-0.2": 4.12, "-0.1": 3.43, "+0.1": 1.5, "+0.2": 2.3}, "conductivity_over_the_bulk's_if_all_states_had_one_lifetime": 0.159}}, "density_of_states_at_the_chemical_potential_per_eV_and_atom_of_the_conductor": 0.541, "the_bulk's_density_of_states": 0.37, "work_function_eV": 3.99, "excess_energy_eV_per_atom": 1.631, "excess_energy_per_nominal_surface_J_m2": 3.75}, "PBEsol": {"lengths_scaled_by": 0.9949, "ballistic_conductance_along": {"[10-1]": {"in_quanta_of_2e2_over_h_per_nm_of_width": 1.72, "per_area_of_the_cross_section_per_fOhm_m2": 0.293, "the_bulk's_per_fOhm_m2": 0.907, "over_the_bulk's": 0.323, "quanta_with_the_chemical_potential_shifted_by_eV": {"-0.2": 4.67, "-0.1": 4.24, "+0.1": 1.58, "+0.2": 2.45}, "conductivity_over_the_bulk's_if_all_states_had_one_lifetime": 0.107}, "[1-21]": {"in_quanta_of_2e2_over_h_per_nm_of_width": 1.72, "per_area_of_the_cross_section_per_fOhm_m2": 0.293, "the_bulk's_per_fOhm_m2": 0.944, "over_the_bulk's": 0.31, "quanta_with_the_chemical_potential_shifted_by_eV": {"-0.2": 4.68, "-0.1": 4.19, "+0.1": 1.59, "+0.2": 2.46}, "conductivity_over_the_bulk's_if_all_states_had_one_lifetime": 0.107}}, "density_of_states_at_the_chemical_potential_per_eV_and_atom_of_the_conductor": 0.593, "the_bulk's_density_of_states": 0.442, "work_function_eV": 4.07, "excess_energy_eV_per_atom": 1.66, "excess_energy_per_nominal_surface_J_m2": 3.85}, "RPBE": {"lengths_scaled_by": 1.008, "ballistic_conductance_along": {"[10-1]": {"in_quanta_of_2e2_over_h_per_nm_of_width": 1.88, "per_area_of_the_cross_section_per_fOhm_m2": 0.316, "the_bulk's_per_fOhm_m2": 0.819, "over_the_bulk's": 0.385, "quanta_with_the_chemical_potential_shifted_by_eV": {"-0.2": 4.35, "-0.1": 3.81, "+0.1": 1.62, "+0.2": 2.51}, "conductivity_over_the_bulk's_if_all_states_had_one_lifetime": 0.134}, "[1-21]": {"in_quanta_of_2e2_over_h_per_nm_of_width": 1.91, "per_area_of_the_cross_section_per_fOhm_m2": 0.32, "the_bulk's_per_fOhm_m2": 0.855, "over_the_bulk's": 0.375, "quanta_with_the_chemical_potential_shifted_by_eV": {"-0.2": 4.37, "-0.1": 3.8, "+0.1": 1.63, "+0.2": 2.54}, "conductivity_over_the_bulk's_if_all_states_had_one_lifetime": 0.134}}, "density_of_states_at_the_chemical_potential_per_eV_and_atom_of_the_conductor": 0.626, "the_bulk's_density_of_states": 0.428, "work_function_eV": 3.84, "excess_energy_eV_per_atom": 1.464, "excess_energy_per_nominal_surface_J_m2": 3.31}, "PBEsol+SOC": {"lengths_scaled_by": 0.9949, "ballistic_conductance_along": {"[10-1]": {"in_quanta_of_2e2_over_h_per_nm_of_width": 1.32, "per_area_of_the_cross_section_per_fOhm_m2": 0.224, "the_bulk's_per_fOhm_m2": 0.824, "over_the_bulk's": 0.272, "quanta_with_the_chemical_potential_shifted_by_eV": {"-0.2": 4.34, "-0.1": 3.72, "+0.1": 1.3, "+0.2": 2.16}, "conductivity_over_the_bulk's_if_all_states_had_one_lifetime": 0.0634}, "[1-21]": {"in_quanta_of_2e2_over_h_per_nm_of_width": 1.33, "per_area_of_the_cross_section_per_fOhm_m2": 0.226, "the_bulk's_per_fOhm_m2": 0.858, "over_the_bulk's": 0.263, "quanta_with_the_chemical_potential_shifted_by_eV": {"-0.2": 4.31, "-0.1": 3.62, "+0.1": 1.32, "+0.2": 2.16}, "conductivity_over_the_bulk's_if_all_states_had_one_lifetime": 0.0634}}, "density_of_states_at_the_chemical_potential_per_eV_and_atom_of_the_conductor": 0.591, "the_bulk's_density_of_states": 0.411}}, "agreement_on_the_conductance_per_area": {"[10-1]": {"range_across_methods_as_percent_of_their_mean": 44, "it_is": "below the bulk's in every method"}, "[1-21]": {"range_across_methods_as_percent_of_their_mean": 46, "it_is": "below the bulk's in every method"}}, "inside_the_film": {"about": "In r²SCAN. The shares of the conductance along [10-1] weigh each state by its projections on the atoms' spheres, which favour d orbitals.", "layers": 5, "spacings_of_the_top_layers_in_the_bulk_and_here_A": [[0.916, 0.713], [0.916, 0.86], [0.916, 0.86]], "percent_of_the_conductance_by_layer_from_the_top": [["W", 26.8], ["W", 14.8], ["W", 16.8], ["W", 14.8], ["W", 26.8]]}, "structure_in_r²SCAN": {"repeat_A": [[4.487, 0.0, 0.0], [2.2435, 3.8859, 0.0]], "currents'_directions": {"[10-1]": [1.0, 0.0, 0.0], "[1-21]": [0.0, -1.0, 0.0]}, "atoms_A": [["W", 2.244, 1.295, 7.777], ["W", 0.0, 0.0, 8.49], ["W", 4.487, 2.591, 9.35], ["W", 2.244, 1.295, 10.21], ["W", 0.0, 0.0, 10.923]]}, "notes_on_the_results": {"doubts": ["In r²SCAN, PBEsol, RPBE and PBEsol+SOC the conductance changes by over half within 0.1 eV of the chemical potential, so a small error in the levels would move it much."]}, "run_times": ["r²SCAN relaxation of a bulk crystal, in VASP, 2 runs (1 atoms): 13 to 32 s each on 16 vCPUs (AMD EPYC, Intel Xeon).", "r²SCAN bands of a bulk crystal, in VASP (1 atoms): 272 s on 16 vCPUs (AMD EPYC).", "PBEsol relaxation of a bulk crystal, in VASP, 2 runs (1 atoms): 5 to 12 s each on 16 vCPUs (AMD EPYC).", "PBEsol bands of a bulk crystal, in VASP (1 atoms): 67 s on 16 vCPUs (Intel Xeon).", "RPBE relaxation of a bulk crystal, in VASP, 2 runs (1 atoms): 11 to 16 s each on 16 vCPUs (AMD EPYC, Intel Xeon).", "RPBE bands of a bulk crystal, in VASP (1 atoms): 48 s on 16 vCPUs (Intel Xeon).", "PBEsol bands with spin–orbit coupling of a bulk crystal, in VASP (1 atoms): 193 s on 16 vCPUs (Intel Xeon).", "PBEsol relaxation of a film, in VASP, 2 runs (5 atoms): 93 to 424 s each on 16 vCPUs (AMD EPYC).", "r²SCAN relaxation of a film, in VASP (5 atoms): 200 s on 16 vCPUs (AMD EPYC).", "r²SCAN single point of a film, in VASP, 2 runs (5 atoms): 270 to 896 s each on 16 vCPUs (AMD EPYC, Intel Xeon).", "r²SCAN bands of a film, in VASP (5 atoms): 1,595 s on 16 vCPUs (AMD EPYC).", "r²SCAN single point of a bulk crystal, in VASP (1 atoms): 32 s on 16 vCPUs (AMD EPYC).", "PBEsol bands of a film, in VASP (5 atoms): 710 s on 16 vCPUs (Intel Xeon).", "PBEsol single point of a bulk crystal, in VASP (1 atoms): 22 s on 16 vCPUs (Intel Xeon).", "RPBE bands of a film, in VASP (5 atoms): 1,369 s on 16 vCPUs (AMD EPYC).", "RPBE single point of a bulk crystal, in VASP (1 atoms): 23 s on 16 vCPUs (Intel Xeon).", "PBEsol bands with spin–orbit coupling of a film, in VASP (5 atoms): 3,759 s on 16 vCPUs (AMD EPYC)."]}